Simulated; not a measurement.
{"formula": "Sr2UO4", "space_group": "Pbam", "property": "magnetic ordering temperature, exchange couplings and magnons", "method": {"name": "r²SCAN+U (U = 1 eV on uranium) fit to collinear orders' energies, with a classical Monte Carlo", "program": "The DFT code and UppASD 6.0.2", "known_error": "Our tests had too few crystals with such spins to give its error."}, "notes": ["These values belong to the calculated collinear order, which may well not be the real one, and another order would have others.", "The couplings are from the energies of collinear orders, with the relaxed crystal held. 13 runs were made, in cells of up to 28 atoms. The k-meshes have 24 to 48 points.", "The Curie–Weiss temperature is much rougher than an ordering temperature, and can have the wrong sign where couplings compete.", "With the same couplings, quantum spins S would have mean-field and Curie–Weiss temperatures (S + 1)/S times as large as these classical ones.", "With a U the couplings and magnons may still be too strong. Classical spins order too low, which can hide that in the temperature.", "The remaining notes are on the crystal's structure and ground state.", "The ground state's moments on uranium are the spins alone, without the orbital moments that spin–orbit coupling brings. The real moments on uranium, and their order, may be quite different, or they may vanish.", "In our tests on UO₂, CeO₂ and CeF₃, the gap in r²SCAN+U was about 1 to 3 eV too narrow (against the measured gaps in Chen and Kaltsoyannis, J. Phys. Chem. C 126, 11426, 2022; Lukens et al., Chemical Science, 2023; and Itoh et al., Journal of Luminescence, 2009).", "With spin–orbit coupling a gap in r²SCAN+U is usually too narrow, so it needn't be nearer the real one than the gap without.", "r²SCAN+U can choose the wrong magnetic order, or give one to a crystal that really has none."], "caution": "Some of these results are doubtful; see the notes after them.", "structure": {"cell": {"a": 6.128, "b": 10.337, "c": 3.636}, "sites": [["Sr", "4g", 0.0633, 0.3212, 0], ["U", "2b", 0, 0, 0.5], ["O", "4g", 0.2274, 0.0449, 0], ["O", "4h", 0.1428, 0.8067, 0.5]], "relaxed_in": "r²SCAN+U (U = 1 eV on uranium)", "starting_structure": "a calculated one from the Alexandria database"}, "values": {"neel_temperature_K": null}, "ground_state": {"method": "r²SCAN+U", "program": "dft", "energy_above_hull_meV_per_atom": 0, "magnetic_order": "antiferromagnetic"}, "notes_on_the_results": {"notes": ["Because of the f moments of U, none of the figures below is given as a value.", "They are fitted to E = −Σ J e·e over pairs of unit vectors, so a positive J favours parallel spins. There are 5 couplings, out to 7.1 Å, which take in those of longer bonds. The model lacks a coupling between spins two steps apart along a row of neighbours, at 7.3 Å, which no order in a merely doubled cell can show. The fit misses the energies by 0.00 meV per spin, where those energies span 9.6 meV per spin. The spins are U 2.0 μB, by the orders' net moments. Spin–orbit coupling is left out, and the functional describes the f moments of U badly, so what follows may be far from the truth.", "The chief couplings in meV, each with the first atom's number of such neighbours and how their spins lie: U–U +4.48 (2 at 3.64 Å, parallel), +0.08 (4 at 6.01 Å, half opposed), −0.22 (2 at 6.13 Å, opposed), −0.01 (8 at 7.02 Å, half opposed), −0.08 (4 at 7.13 Å, opposed).", "All of one atom's couplings add up to: U +9.72 meV. In such a sum each counts as positive where it favours this order. In the model, parallel spins lie 0.63 meV per spin above this order, with the structure held.", "Cooled in UppASD, the model ends in a spiral or canted state, 0.01 meV per spin below this order. That gain is 0.1% of the cooled state's energy. In that state the U–U pairs at 6.01 Å that are opposed in this order have a mean cosine of +0.08, and the U–U pairs at 6.01 Å that are parallel in this order have a mean cosine of +0.10.", "In a classical Monte Carlo (UppASD) the cooled state orders at 9.1 K, against 38 K in mean field. That state isn't the collinear order that was calculated, but is nearly level with it and has no net moment either. In one direction its order has next to no stiffness, since its layers or chains are hardly coupled or since couplings cancel, and a lone layer or chain of such spins never quite orders. So the Monte Carlo's figure is only an estimate: the temperature at which the order spreads across the finite sample that was simulated, or across one of its layers. Whether and where the real crystal orders would depend on its anisotropy and on quantum fluctuations, which are left out. The Curie–Weiss temperature is +33 K for these classical spins."]}, "run_times": {"this_property": ["r²SCAN+U single point, 11 runs (spin-polarised): from 65 s (14 atoms, 48 k-points) to 6.0 min (28 atoms, 24 k-points) on 4 vCPUs (Intel Xeon), summing to 35 min.", "r²SCAN+U single point, 2 runs (28 atoms, 24 k-points, spin-polarised): 78 to 93 s each on 16 vCPUs (Intel Xeon).", "UppASD, classical Heisenberg Monte Carlo temperature scan with the model's ground state and spin waves (4 spins and 40 couplings per cell, supercells of some thousands of spins): 67 s on 16 vCPUs (Intel Xeon).", "Together these used 3.4 vCPU-hours."]}}